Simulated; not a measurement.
{"formula": "Fr4CdAs2", "space_group": "R-3m", "property": "relaxed structure and formation energy", "method": {"name": "r²SCAN+rVV10", "program": "dft", "known_error": "On compounds with a large volume per atom in our tests, it missed measured formation enthalpies by 0.06 eV per atom and volumes by 1.7% on average."}, "notes": ["A learned potential took the relaxation's first steps, and DFT finished it. No distortion of lower symmetry was looked for, except any that an order of spins or orbitals brings, so the crystal may be unstable against one.", "The values with spin–orbit coupling rest on a further run, with no atom moved. All the others leave it out.", "The hull is built from a list of measured and predicted phases of these elements, in the same method. Most of those were relaxed by a learned potential and then loosely by DFT, which in a few left the potential's cell as it was.", "A label such as Fr1 counts that element's sites, in the structure's order.", "Our list of phases has no other structure of this formula, so none was compared.", "Nearly all the compounds of Fr from which the hull is built are copies of like elements' compounds, so a missing competing phase is likelier than usual.", "Francium has no stable isotope, so this crystal is radioactive."], "caution": "Some of these results are doubtful; see the notes after them.", "values": {"formation_energy_eV_per_atom": -0.495, "energy_above_hull_meV_per_atom": 0, "band_gap_eV": 0.42, "gap_is_direct": false, "least_direct_gap_eV": 0.77, "density_g_per_cm3": 5.62, "volume_Å3_per_atom": 48.71, "magnetic_order": "none", "formation_energy_with_spin_orbit_eV_per_atom": -0.504, "band_gap_with_spin_orbit_eV": 0.43, "least_direct_gap_with_spin_orbit_eV": 0.67, "dimensions_of_bonding": 3, "is_polar": false, "nearest_neighbours_Å": {"Cd–As": 2.48, "Fr–As": 3.62}, "neighbours": {"Fr1": "4 As (1 at 3.62 and 3 at 3.85 Å) [FrAs₄ tetrahedron]", "Fr2": "3 As at 3.84 Å [FrAs₃, with angles of 112°]", "Cd": "2 As at 2.48 Å (180° apart)", "As": "1 Cd at 2.48 Å and 7 Fr (1 at 3.62, 3 at 3.84 and 3 at 3.85 Å) [AsCdFr₇ cube]"}, "shortest_distances_of_other_pairs_Å": {"Fr–Cd": 3.92}, "lowest_mixture_of_other_formulas": [{"formula": "Fr3As", "space_group": "P6_3cm", "share_of_atoms": 0.571, "formation_energy_eV_per_atom": -0.389, "structure_is_by_analogy": true}, {"formula": "FrCdAs", "space_group": "P4/nmm", "share_of_atoms": 0.429, "formation_energy_eV_per_atom": -0.523, "structure_is_by_analogy": true}], "energy_above_that_mixture_meV_per_atom": -49}, "structure": {"cell": {"a": 6.359, "c": 29.205}, "sites": [["Fr", "6c", 0, 0, 0.2089], ["Fr", "6c", 0, 0, 0.38], ["Cd", "3a", 0, 0, 0], ["As", "6c", 0, 0, 0.0849]], "relaxed_in": "r²SCAN+rVV10", "before_relaxation": {"source": "a guess, made by putting other elements into another crystal's structure, with its cell estimated from like compounds, by learned potentials and a fit to DFT's volumes", "space_group": "R-3m", "cell": {"a": 6.476, "c": 29.995}, "sites": [["Fr", "6c", 0, 0, 0.2084], ["Fr", "6c", 0, 0, 0.3805], ["Cd", "3a", 0, 0, 0], ["As", "6c", 0, 0, 0.0845]]}}, "notes_on_the_results": {"notes": ["With a gap as narrow as this crystal's, r²SCAN+rVV10 can put the wrong valley lowest, as it does in Ge.", "The formation energy is relative to bcc Fr (a calculated form, as the solid has never been made), hcp Cd and grey As.", "The relaxed crystal is itself among the listed phases, one built by analogy with a form of K₄CdAs₂.", "No moments survive from a start with parallel spins.", "The band gap is indirect, from the zone-boundary point k = (0.5, 0, 0.5) to Γ. The least direct gap lies at Γ. Here k is in the reciprocal axes of the conventional cell.", "In r²SCAN+rVV10, a gap as narrow as this crystal's is often half the real one, or less."]}, "run_times": {"relaxation_and_ground_state": ["The learned potential PET-MAD, first guess at the structure, which DFT may not use (7 atoms): 11 s on 4 vCPUs (AMD EPYC).", "r²SCAN+rVV10 single point, 3 runs (7 atoms): from 37 s (32 k-points) to 57 s (32 k-points, spin-polarised) on 4 vCPUs (Intel Xeon), summing to 2.2 min.", "r²SCAN+rVV10 relaxation (7 atoms, 64 k-points, 5 steps): 2.0 min on 4 vCPUs (Intel Xeon).", "r²SCAN+rVV10 relaxation (7 atoms, 108 k-points, 2 steps): 25 s on 16 vCPUs (Intel Xeon).", "r²SCAN+rVV10 single point with band energies (7 atoms, 108 k-points, bands at 49 k-points): 10 s on 16 vCPUs (AMD EPYC).", "r²SCAN+rVV10 single point with band energies (7 atoms, 108 k-points, bands at 9 k-points): 26 s on 4 vCPUs (AMD EPYC).", "r²SCAN+rVV10+SOC single point with band energies (7 atoms, 32 k-points, bands at 9 k-points): 21 s on 16 vCPUs (AMD EPYC).", "Together these used 34 vCPU-minutes."]}}